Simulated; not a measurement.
{"formula": "Cs3MnI5", "space_group": "I4/mcm", "property": "band gap", "method": {"name": "HSE06, without phonons or spin–orbit coupling, but for the values that name the coupling", "program": "dft", "known_error": "We have no test on such salts of divalent manganese, and in our tests on ten ionic halides without moments, to which it gave 4 to 6 eV, HSE06 was 1.1 to 2.6 eV narrower than the measured band gap."}, "notes": ["Excitations within a partly filled d shell can absorb light far below this gap.", "That is with the moments along c, and is only an estimate, since a magnet's band edges may be other states in the two methods.", "Coordinates of k are in the reciprocal axes of the conventional cell.", "The remaining notes are on the crystal's structure and ground state.", "r²SCAN+U+rVV10 can choose the wrong magnetic order, or give one to a crystal that really has none."], "caution": "The crystal's structure or ground state is in some doubt; see the notes after the results.", "values": {"band_gap_eV": 4.17, "gap_type": "direct", "valence_top_at": "zone-boundary point k = (0, 0, 1)", "conduction_bottom_at": "zone-boundary point k = (0, 0, 1)", "least_direct_gap_eV": 4.17, "band_gap_with_spin_orbit_eV": 3.9, "sizes_of_the_largest_moments_within_atomic_spheres_μB": {"Mn": 4.5}}, "structure": {"cell": {"a": 10.031, "c": 16.565}, "sites": [["Cs", "4a", 0, 0, 0.25], ["Cs", "8h", 0.1512, 0.6512, 0], ["Mn", "4b", 0, 0.5, 0.25], ["I", "4c", 0, 0, 0], ["I", "16l", 0.1524, 0.6524, 0.3478]], "relaxed_in": "r²SCAN+U+rVV10 (U = 1.7 eV on Mn)", "starting_structure": "a calculated one from the Materials Project"}, "ground_state": {"method": "r²SCAN+U+rVV10", "program": "dft", "energy_above_hull_meV_per_atom": 0, "band_gap_eV": 3.51, "band_gap_with_spin_orbit_eV": 3.25, "magnetic_order": "ferromagnetic", "kind_of_order_is_decided_in_this_method": false}, "notes_on_the_results": {"notes": ["Both edges belong to the minority spin.", "The gap with spin–orbit coupling is HSE06's, less the 0.27 eV that the coupling takes from the gap in r²SCAN+U+rVV10 on this structure.", "The remaining notes are on the crystal's structure and ground state.", "The magnetic order is undecided, since the lowest states are too close to rank with confidence. The spins lie 7.1 Å or more apart and hardly couple, so they would be paramagnetic at all but the lowest temperatures.", "The gap depends on the order: in r²SCAN+U+rVV10 and on the same k-points, another state, with opposed spins and no net moment, has a gap that is 0.14 eV wider."]}, "run_times": {"this_property": ["HSE06 single point with band energies (18 atoms, 2×2×2 k-mesh, bands at 1 k-point, spin-polarised): 53 s on 32 vCPUs (AMD EPYC)."]}}